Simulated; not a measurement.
{"formula": "V0.5Nb0.5B", "space_group": "Cmcm", "property": "random alloy", "of": {"alloy": "V1-xNbxB", "x": 0.5}, "method": {"name": "r²SCAN on a special quasirandom cell of 60 atoms, at 0 K and without the entropy of mixing", "program": "The DFT code, and icet 4.0 for the arrangement", "known_error": "We have no test on such alloys, and in our tests on eight alloys of two metals, the mixing energy missed the measured or fitted one by 17 meV per atom on average, and by 48 in Cu–Au."}, "notes": ["Neither end member was found to have moments, and the cell was calculated without spin.", "The formation energy is relative to bcc V, bcc Nb and α-rhombohedral B.", "Our list of phases has no other structure of this formula, so none was compared."], "structure": {"cell": {"a": 3.182, "b": 8.418, "c": 3.07}, "sites": [[{"V": 0.5, "Nb": 0.5}, "4c", 0, 0.146, 0.25], ["B", "4c", 0, 0.4402, 0.25]], "relaxed_in": "r²SCAN", "starting_structure": "one between the relaxed VB and NbB, both begun in the structure of VB, which is a measured one from the Crystallography Open Database"}, "values": {"mixing_energy_meV_per_atom": 67.4, "interaction_parameter_eV_per_shared_site": 0.54, "formation_energy_eV_per_atom": -0.817, "density_g_per_cm3": 6.68, "volume_Å3_per_atom": 10.28, "volume_above_vegards_law_percent": 1.3}, "ground_state": {"method": "r²SCAN", "program": "dft", "energy_above_hull_meV_per_atom": 67}, "notes_on_the_results": {"notes": ["The mixing energy takes the end members on the cell's own k-points, and would be 67.3 meV per atom with them on their usual meshes. In our tests on small cells of metals, the k-points left errors of up to 4 meV per atom in the mixing energy.", "The structure is the supercell's average, in VB's symmetry, and the atoms lie up to 0.10 Å from its sites. A learned potential took the relaxation's first steps, and DFT finished it."]}, "run_times": {"this_property": ["r²SCAN single point, 14 runs: from 5 s (4 atoms, 864 k-points, light settings) to 9 s (8 atoms, 480 k-points, spin-polarised, light settings) on 4 vCPUs (AMD EPYC), summing to 89 s.", "r²SCAN single point, 4 runs: from 6 s (8 atoms, 486 k-points, spin-polarised, light settings) to 3.1 min (60 atoms, 180 k-points) on 16 vCPUs (AMD EPYC), summing to 3.7 min.", "r²SCAN relaxation, 2 runs (4 atoms, 6 steps): 7 s (864 k-points) and 9 s (1,056 k-points) on 4 vCPUs (AMD EPYC).", "r²SCAN relaxation, 3 runs: from 10 s (4 atoms, 5,760 k-points, 5 steps) to 2.6 min (60 atoms, 80 k-points, 5 steps) on 16 vCPUs (AMD EPYC), summing to 3.0 min.", "r²SCAN single point with band energies, 2 runs (4 atoms): 9 s (1,200 k-points, bands at 876 k-points) and 11 s (972 k-points, bands at 704 k-points) on 4 vCPUs (AMD EPYC).", "The learned potential PET-MAD, first guess at the structure, which DFT may not use (4 atoms): 11 s on 4 vCPUs (AMD EPYC).", "The learned potential PET-MAD, relaxations of the shaken end members, with the choice of their supercell (60 atoms): 25 s on 4 vCPUs (AMD EPYC).", "icet and the learned potential PET-MAD, search for a special quasirandom structure, and its relaxation to start DFT from (60 atoms): 32 s on 4 vCPUs (AMD EPYC).", "Together these used 2.0 vCPU-hours.", "Its runs, timed or not, include those on its pure end members."]}}